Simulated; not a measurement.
{"formula": "Ca6Ag5Ge", "space_group": "Cmmm", "property": "optical response and colour of a metal", "method": {"name": "r²SCAN", "program": "dft", "known_error": "In our tests on 21 metals, its reflectance near 633 nm missed the measured one by 4 percentage points in the median, but by 19 to 28 in copper, TiN and AuAl₂, and in an earlier test by 38 in VN."}, "notes": ["The spectrum is that of independent particles, without local fields or spin–orbit coupling. The free electrons' damping isn't calculated, but taken as 0.1 eV. The transitions between bands are smeared by 0.1 eV, and their lifetimes, which would smooth peaks and dips, are left out.", "A reflectance is a flat surface's at normal incidence, and the colour is that of its mirror reflection in daylight. They and ε are means over polarisations. The film is free-standing and has that mean ε, and the sunlight is AM1.5G. The sphere is far smaller than the wavelength, and a value for a range is a mean over photon energy.", "r²SCAN puts the filled d bands of Ag too high, so any transitions from them begin too low, in a true metal by some tenths of an eV.", "The lowest plasmon is taken as the first energy at which ε₁ rises through zero with an ε₂ under 2, or under 5 if that zero is sharp. The strongest peak of energy loss can lie far higher. Over 8 eV ε₁ often grazes zero, so the plasmon can be many eV wide, and another zero could have counted. Its energy hasn't been tested against measurement."], "values": {"unscreened_plasma_energy_of_free_electrons_eV": 3.87, "least_unscreened_plasma_energy_over_polarisations_eV": 3.77, "polarisation_of_plasmon_and_onset": "none, as they are those of the mean ε", "lowest_plasmon_eV": 10.37, "interband_onset_eV": null, "reflectance_percent": {"450 nm": 47, "550 nm": 63, "633 nm": 70, "650 nm": 70}, "permittivity_at_633_nm": {"ε1": -9.8, "ε2": 8.2}, "interband_ε2": {"0.5 eV": 48, "0.75 eV": 57, "1 eV": 41, "1.25 eV": 24, "1.5 eV": 13, "2 eV": 7.4, "3 eV": 4.7, "5 eV": 3.7}, "plasmonic_quality_−ε1/ε2_at_633_nm": 1.2, "colour_CIELAB": {"L*": 84, "a*": 1, "b*": 15, "C*": 15}, "sunlight_absorbed_by_an_opaque_piece_percent": 33, "daylight_through_a_10_nm_film_percent": 50, "width_of_hyperbolic_range_eV": 0.0, "absorption_of_a_small_sphere_in_water_um2_per_um3": {"400 to 700 nm": 41, "700 to 1350 nm": 5.0}, "mean_interband_ε2_from_800_to_2500_nm": 37}, "structure": {"cell": {"a": 5.131, "b": 15.438, "c": 7.487}, "sites": [["Ca", "4k", 0, 0, 0.2575], ["Ca", "8n", 0, 0.3373, 0.2529], ["Ag", "2b", 0.5, 0, 0], ["Ag", "4i", 0, 0.1668, 0], ["Ag", "4j", 0, 0.1724, 0.5], ["Ge", "2c", 0.5, 0, 0.5]], "relaxed_in": "r²SCAN", "starting_structure": "a calculated one from the Alexandria database"}, "ground_state": {"method": "r²SCAN", "program": "dft", "energy_above_hull_meV_per_atom": 42, "magnetic_order": "none"}, "notes_on_the_results": {"notes": ["The free electrons' plasma energy is 3.87 eV (3.9 along a, 3.8 along b and 3.9 along c). The mean ε₁ first rises through zero at 4.38 eV, but with an ε₂ of 4.0 that is too damped to count as a plasmon. With such a loss a zero counts only if its width is under a fifth of its energy, and this one's width is more than that energy. The lowest zero that is sharp, or has little loss, is the plasmon at 10.37 eV. By axis, the lowest plasmons are: none under 8 eV (a zero at 4.39 eV is too damped) along a, none under 8 eV (a zero at 4.16 eV is too damped) along b and 7.10 eV (a zero at 4.09 eV is too damped) along c.", "The mean ε₂ of the transitions between bands is already over 1 at 0.3 eV, the lowest energy that is looked at, so no onset is given. A clear window, in which it stays under 1 just above the plasmon, is looked for only where the plasmon lies under 5 eV.", "At 633 nm, by axis, ε is −11 + 7.4i along a, −11 + 6.9i along b and −7.9 + 10i along c. Depending on the polarisation, it reflects 74% along a, 74% along b and 63% along c, a contrast of 12 points by the unrounded values.", "The absorption of a small sphere of it in water has no strong, clear peak between 0.5 and 5 eV. The sphere's plasmon needs ε₁ near −3.5 and a small ε₂.", "From 4.71 eV to 5.26 eV, ε₁ is negative for one polarisation and positive for another, and that is the widest of several such stretches. But to count as hyperbolic it has to be larger in size than ε₂ in both, and no such range is 0.05 eV wide. Within that stretch it comes nearest at 4.91 eV, where ε is −0.74 + 3.6i along a, −0.46 + 3.6i along b and 0.71 + 3.5i along c.", "The remaining notes are on the crystal's structure and ground state.", "The crystal's relaxation began in space group P2/m with 12 atoms in the primitive cell, and ended within 0.03 Å of the higher symmetry of space group Cmmm."]}, "run_times": {"this_property": ["r²SCAN single point with independent-particle optics (12 atoms, 192 k-points, 96-point k-mesh for the optics, 199 bands, k·p interpolation between the k-points): 55 s on 16 vCPUs (AMD EPYC)."]}}